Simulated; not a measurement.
{"pair": "S–Lu", "atomic_numbers": [16, 71], "series": ["Short-range repulsion between S and another atom", "Short-range repulsion between Lu and another atom"], "about": "The energy of two neutral atoms as they're pushed together, over that of the separate atoms in the same method. It sets how an ion scatters and slows in plasma etching, sputtering and implantation. Each value is that of the lowest electronic state found with the nuclei at rest. A real collision can be too fast to stay in that state, and can eject electrons, and in a solid the neighbours change the last few eV.", "method": "All-electron calculations in PySCF, spin-unrestricted, with scalar relativity (spin-free X2C), Gaussian nuclei, density fitting and no spin–orbit coupling. The basis is Dyall's uncontracted all-electron triple-zeta one, to which we added even-tempered diffuse functions, and d and f functions in its gaps. It has no counterpoise correction. Of the functionals, r²SCAN is the main one, and only ωB97M-V has a term for dispersion.", "search": "At each distance r²SCAN searched the spins and the numbers of filled σ, π, δ and φ orbitals, in the like double-zeta basis, with real orbitals and the symmetry C2v. It moved one electron at a time, tried the neighbouring distances' configurations and orbitals, and tried opposite spins on the two atoms. The other methods ranked up to twelve of its configurations within 2 eV of its lowest, in that basis. Its own lowest few and each of theirs were then run in the triple-zeta basis, where each method gives its lowest. They all start from r²SCAN's orbitals, so they can miss a state that it puts higher or lacks, as where Hartree–Fock would part the two spins further, or slide into another of the same symmetry. No solution's stability was tested, so one may be a saddle point, and too high. For each free atom, up to eight within 2 eV were run in every method. A d-block atom was also run from every high-spin filling of its s and d orbitals, and of their hybrids. Under about 100 eV, Hartree–Fock then made a like search of its own for the pair, and gives the lower of its two results. MP2 and CCSD(T) weren't run on that search's states.", "correlated_methods": "CCSD(T) is unrestricted MP2 in the triple-zeta basis, plus the difference between CCSD(T) and MP2 in the double-zeta one, without its highest empty orbitals. For the pair it's the lowest over the configurations that are lowest in r²SCAN, ωB97M-V or MP2. A run with an amplitude over 0.6 has broken down, and isn't counted, for the pair or for an atom. CCSD(T) also needs the same Hartree–Fock determinant in both bases. So under 100 eV it isn't given where a jump in the difference between their MP2 correlation energies suggests otherwise, as at about 0.2% of points. MP2 and CCSD(T) correlate the outer 31 of the 87 electrons, and are given only at distances where a gap still lies between those and the rest. In MP2 tests of four heavy pairs that freeze shallow shells, that raised the repulsion by up to 4% at 20 to 110 eV, and by up to 16% at a few eV.", "formulas": "ZBL, Kr–C and Molière aren't calculations of this pair. They're the general screened Coulomb formulas that simulators of sputtering and implantation use, with the last two on Firsov's screening length, as in SDTrimSP's manual (Mutzke et al., report IPP 2019-02).", "numerical_checks": "A sample of 89 pairs was searched again, about twice as widely. Atoms with open d shells are the hardest to search, and there is one such atom in 39 of those pairs, and two in 14. Of the sample's 1845 distances, the second search was over 0.05 eV lower at 5 (at worst by 0.08 eV, for Mg–La at 2.2 Å, or 4% of its energy of 2.11 eV), and the first at 4 (at worst by 0.12 eV, for Br–Zr at 2 Å, or 7.1% of its energy of -1.67 eV). At 24 test geometries of 12 pairs, a much finer grid, exact integrals on the same density, and dropping fewer nearly dependent functions each moved r²SCAN's repulsion by at most 0.004 eV, and at most 0.7%.", "lab_check": "This sort of pair hasn't been checked against measurements, which we have only for pairs of noble gases. Pairs of noble gases missed our check against 26 curves of 14 pairs, which were fitted to the scattering of fast beams between 1954 and 1974, and mostly come from one review (Leonas, Sov. Phys. Usp. 15, 266 (1973)). At the middles of those curves, from 0.4 to 78 eV, r²SCAN's closest approach is off by a mean 5.4% (the mark was 5%, the signed mean is +3.7% and the worst 13%), CCSD(T)'s by 5.4% and the ZBL formula's by 9.7%. In its changes between pairs, of a mean 0.61 Å, r²SCAN is off by 21% (the mark was a third), with the right sign in 219 of the 222 over 0.1 Å.", "doubts": ["Some of these results are doubtful; see the notes after them."], "free_atoms_in_r²SCAN": {"S": {"spin": 2, "highest_filled_level_eV": -6.39}, "Lu": {"spin": 1, "highest_filled_level_eV": -2.62}}, "energies_eV": [{"distance_Å": 0.25, "r²SCAN": 10557.1, "LDA": 10542.5, "PBE0": 10553.3, "ωB97M-V": 10557.8, "Hartree–Fock": 10553.3, "ZBL": 11388.8, "Kr–C": 10736.2, "Molière": 10861.6}, {"distance_Å": 0.3, "r²SCAN": 6697.2, "LDA": 6685.0, "PBE0": 6694.7, "ωB97M-V": 6698.2, "Hartree–Fock": 6696.2, "ZBL": 7345.5, "Kr–C": 6930.1, "Molière": 7295.2}, {"distance_Å": 0.35, "r²SCAN": 4470.9, "LDA": 4460.1, "PBE0": 4469.4, "ωB97M-V": 4472.6, "Hartree–Fock": 4473.3, "ZBL": 4948.0, "Kr–C": 4661.3, "Molière": 5124.9}, {"distance_Å": 0.4, "r²SCAN": 3100.7, "LDA": 3091.1, "PBE0": 3099.5, "ωB97M-V": 3102.6, "Hartree–Fock": 3103.9, "ZBL": 3448.0, "Kr–C": 3236.1, "Molière": 3714.4}, {"distance_Å": 0.45, "r²SCAN": 2199.1, "LDA": 2190.7, "PBE0": 2198.1, "ωB97M-V": 2200.8, "Hartree–Fock": 2201.9, "MP2": 2202.5, "CCSD(T)": 2202.7, "ZBL": 2469.1, "Kr–C": 2304.7, "Molière": 2752.8}, {"distance_Å": 0.5, "r²SCAN": 1578.9, "LDA": 1571.7, "PBE0": 1578.2, "ωB97M-V": 1580.5, "Hartree–Fock": 1581.8, "MP2": 1580.4, "CCSD(T)": 1581.3, "ZBL": 1807.8, "Kr–C": 1676.5, "Molière": 2073.9}, {"distance_Å": 0.6, "r²SCAN": 856.6, "LDA": 851.2, "PBE0": 856.4, "ωB97M-V": 858.0, "Hartree–Fock": 859.5, "MP2": 856.4, "CCSD(T)": 857.7, "ZBL": 1020.9, "Kr–C": 933.5, "Molière": 1218.7}, {"distance_Å": 0.7, "r²SCAN": 500.9, "LDA": 496.6, "PBE0": 501.2, "ωB97M-V": 502.4, "Hartree–Fock": 505.1, "MP2": 500.3, "CCSD(T)": 502.2, "ZBL": 607.5, "Kr–C": 547.8, "Molière": 739.3}, {"distance_Å": 0.8, "r²SCAN": 308.9, "LDA": 305.2, "PBE0": 309.5, "ωB97M-V": 310.5, "Hartree–Fock": 314.5, "MP2": 308.3, "CCSD(T)": 310.6, "ZBL": 375.8, "Kr–C": 334.3, "Molière": 458.5}, {"distance_Å": 0.9, "r²SCAN": 192.9, "LDA": 189.8, "PBE0": 193.7, "ωB97M-V": 194.8, "Hartree–Fock": 198.8, "MP2": 192.4, "CCSD(T)": 194.8, "ZBL": 239.7, "Kr–C": 209.9, "Molière": 289.0}, {"distance_Å": 1.0, "r²SCAN": 120.5, "LDA": 118.0, "PBE0": 121.4, "ωB97M-V": 122.3, "Hartree–Fock": 126.3, "MP2": 119.7, "CCSD(T)": 122.2, "ZBL": 156.7, "Kr–C": 134.8, "Molière": 184.5}, {"distance_Å": 1.1, "r²SCAN": 76.2, "LDA": 73.9, "PBE0": 77.04, "ωB97M-V": 77.55, "Hartree–Fock": 81.6, "MP2": 75.43, "CCSD(T)": 77.52, "ZBL": 104.6, "Kr–C": 87.93, "Molière": 118.9}, {"distance_Å": 1.2, "r²SCAN": 48.9, "LDA": 46.8, "PBE0": 49.61, "ωB97M-V": 49.98, "Hartree–Fock": 53.93, "MP2": 48.47, "CCSD(T)": 50.01, "ZBL": 71.23, "Kr–C": 58.11, "Molière": 77.32}, {"distance_Å": 1.3, "r²SCAN": 31.28, "LDA": 29.23, "PBE0": 31.76, "ωB97M-V": 32.03, "Hartree–Fock": 35.86, "MP2": 30.57, "CCSD(T)": 32.09, "ZBL": 49.32, "Kr–C": 38.78, "Molière": 50.62}, {"distance_Å": 1.4, "r²SCAN": 19.44, "LDA": 17.65, "PBE0": 19.91, "ωB97M-V": 20.16, "Hartree–Fock": 23.73, "MP2": 18.99, "CCSD(T)": 20.29, "ZBL": 34.69, "Kr–C": 26.09, "Molière": 33.34}, {"distance_Å": 1.5, "r²SCAN": 11.07, "LDA": 9.555, "PBE0": 11.57, "ωB97M-V": 11.92, "Hartree–Fock": 15.31, "MP2": 10.91, "CCSD(T)": 12.09, "ZBL": 24.76, "Kr–C": 17.67, "Molière": 22.07}, {"distance_Å": 1.6, "r²SCAN": 5.161, "LDA": 3.82, "PBE0": 5.6, "ωB97M-V": 5.999, "Hartree–Fock": 8.949, "MP2": 4.984, "CCSD(T)": 6.086, "ZBL": 17.9, "Kr–C": 12.03, "Molière": 14.67}, {"distance_Å": 1.8, "r²SCAN": -1.727, "LDA": -2.811, "PBE0": -1.413, "ωB97M-V": -1.056, "Hartree–Fock": 1.214, "MP2": -1.769, "CCSD(T)": -1.03, "ZBL": 9.696, "Kr–C": 5.644, "Molière": 6.562}, {"distance_Å": 2.0, "r²SCAN": -4.675, "LDA": -5.584, "PBE0": -4.436, "ωB97M-V": -4.147, "Hartree–Fock": -2.321, "MP2": -4.595, "CCSD(T)": -4.141, "ZBL": 5.462, "Kr–C": 2.685, "Molière": 2.971}], "closest_approach": {"about": "The turning point of a head-on collision with that energy in the centre-of-mass frame, by interpolating each method's energies.", "values": [{"energy_eV": 1, "distance_Å": {"r²SCAN": 1.7, "LDA": 1.666, "PBE0": 1.711, "ωB97M-V": 1.723, "Hartree–Fock": 1.808, "MP2": 1.697, "CCSD(T)": 1.724, "ZBL": 2.656, "Kr–C": 2.27, "Molière": 2.279}, "formulas'_errors_in_%_of_r²SCAN's_distance": {"ZBL": 56.2, "Kr–C": 33.5, "Molière": 34.0}, "of_the_methods_but_Hartree–Fock": {"spread_in_%_of_r²SCAN's_distance": 3.4, "against_ZBL": "all stop the atoms closer together"}}, {"energy_eV": 3, "distance_Å": {"r²SCAN": 1.648, "LDA": 1.618, "PBE0": 1.657, "ωB97M-V": 1.667, "Hartree–Fock": 1.739, "MP2": 1.644, "CCSD(T)": 1.668, "ZBL": 2.221, "Kr–C": 1.97, "Molière": 1.998}, "formulas'_errors_in_%_of_r²SCAN's_distance": {"ZBL": 34.8, "Kr–C": 19.6, "Molière": 21.2}, "of_the_methods_but_Hartree–Fock": {"spread_in_%_of_r²SCAN's_distance": 3.1, "against_ZBL": "all stop the atoms closer together"}}, {"energy_eV": 10, "distance_Å": {"r²SCAN": 1.516, "LDA": 1.493, "PBE0": 1.523, "ωB97M-V": 1.529, "Hartree–Fock": 1.581, "MP2": 1.513, "CCSD(T)": 1.531, "ZBL": 1.79, "Kr–C": 1.648, "Molière": 1.695}, "formulas'_errors_in_%_of_r²SCAN's_distance": {"ZBL": 18.1, "Kr–C": 8.7, "Molière": 11.8}, "of_the_methods_but_Hartree–Fock": {"spread_in_%_of_r²SCAN's_distance": 2.5, "against_ZBL": "all stop the atoms closer together"}}, {"energy_eV": 30, "distance_Å": {"r²SCAN": 1.309, "LDA": 1.295, "PBE0": 1.313, "ωB97M-V": 1.315, "Hartree–Fock": 1.344, "MP2": 1.304, "CCSD(T)": 1.315, "ZBL": 1.443, "Kr–C": 1.365, "Molière": 1.425}, "formulas'_errors_in_%_of_r²SCAN's_distance": {"ZBL": 10.2, "Kr–C": 4.2, "Molière": 8.9}, "of_the_methods_but_Hartree–Fock": {"spread_in_%_of_r²SCAN's_distance": 1.6, "against_ZBL": "all stop the atoms closer together"}}, {"energy_eV": 100, "distance_Å": {"r²SCAN": 1.04, "LDA": 1.035, "PBE0": 1.042, "ωB97M-V": 1.044, "Hartree–Fock": 1.053, "MP2": 1.039, "CCSD(T)": 1.044, "ZBL": 1.112, "Kr–C": 1.07, "Molière": 1.14}, "formulas'_errors_in_%_of_r²SCAN's_distance": {"ZBL": 6.8, "Kr–C": 2.8, "Molière": 9.6}, "of_the_methods_but_Hartree–Fock": {"spread_in_%_of_r²SCAN's_distance": 0.8, "against_ZBL": "all stop the atoms closer together"}}, {"energy_eV": 300, "distance_Å": {"r²SCAN": 0.806, "LDA": 0.804, "PBE0": 0.807, "ωB97M-V": 0.807, "Hartree–Fock": 0.81, "MP2": 0.806, "CCSD(T)": 0.807, "ZBL": 0.849, "Kr–C": 0.823, "Molière": 0.892}, "formulas'_errors_in_%_of_r²SCAN's_distance": {"ZBL": 5.4, "Kr–C": 2.1, "Molière": 10.6}, "of_the_methods_but_Hartree–Fock": {"spread_in_%_of_r²SCAN's_distance": 0.5, "against_ZBL": "all stop the atoms closer together"}}, {"energy_eV": 1000, "distance_Å": {"r²SCAN": 0.573, "LDA": 0.572, "PBE0": 0.573, "ωB97M-V": 0.574, "Hartree–Fock": 0.574, "MP2": 0.573, "CCSD(T)": 0.574, "ZBL": 0.604, "Kr–C": 0.588, "Molière": 0.639}, "formulas'_errors_in_%_of_r²SCAN's_distance": {"ZBL": 5.3, "Kr–C": 2.5, "Molière": 11.4}, "of_the_methods_but_Hartree–Fock": {"spread_in_%_of_r²SCAN's_distance": 0.2, "against_ZBL": "all stop the atoms closer together"}}, {"energy_eV": 3000, "distance_Å": {"r²SCAN": 0.4047, "LDA": 0.4042, "PBE0": 0.4046, "ωB97M-V": 0.4048, "Hartree–Fock": 0.4048, "ZBL": 0.4204, "Kr–C": 0.4109, "Molière": 0.4353}, "formulas'_errors_in_%_of_r²SCAN's_distance": {"ZBL": 3.9, "Kr–C": 1.5, "Molière": 7.6}, "of_the_methods_but_Hartree–Fock": {"spread_in_%_of_r²SCAN's_distance": 0.1, "against_ZBL": "all stop the atoms closer together"}}]}, "momentum_transfer_cross_section": {"about": "The classical scattering integral of 1 − cos θ over the impact area, at that energy in the centre-of-mass frame, by our own quadrature. A calculated curve counts only where it's positive, so the pair's attraction is left out. The nuclear stopping is the energy that the moving atom loses to one at rest, integrated over the impact area, and so is that area times half its loss in a head-on collision. It's for the elements' mean masses, and leaves out electronic stopping.", "values": [{"energy_eV": 100, "area_Å²": {"r²SCAN": 3.99, "LDA": 3.93, "PBE0": 4.0, "ωB97M-V": 4.01, "Hartree–Fock": 4.11, "MP2": 3.97, "CCSD(T)": 4.01, "ZBL": 4.54, "Kr–C": 4.18, "Molière": 4.68}, "formulas'_errors_in_%_of_r²SCAN's_area": {"ZBL": 14.0, "Kr–C": 4.9, "Molière": 17.4}, "nuclear_stopping": {"S on Lu": {"energy_in_the_laboratory_eV": 118, "eV_Å²": {"r²SCAN": 123.0, "ZBL": 141.0}}, "Lu on S": {"energy_in_the_laboratory_eV": 646, "eV_Å²": {"r²SCAN": 674.0, "ZBL": 768.0}}}}, {"energy_eV": 300, "area_Å²": {"r²SCAN": 2.46, "LDA": 2.45, "PBE0": 2.47, "ωB97M-V": 2.47, "Hartree–Fock": 2.5, "MP2": 2.46, "CCSD(T)": 2.47, "ZBL": 2.72, "Kr–C": 2.55, "Molière": 2.96}, "formulas'_errors_in_%_of_r²SCAN's_area": {"ZBL": 10.7, "Kr–C": 3.7, "Molière": 20.4}, "nuclear_stopping": {"S on Lu": {"energy_in_the_laboratory_eV": 355, "eV_Å²": {"r²SCAN": 229.0, "ZBL": 253.0}}, "Lu on S": {"energy_in_the_laboratory_eV": 1937, "eV_Å²": {"r²SCAN": 1250.0, "ZBL": 1380.0}}}}, {"energy_eV": 1000, "area_Å²": {"r²SCAN": 1.29, "LDA": 1.29, "PBE0": 1.29, "ωB97M-V": 1.3, "Hartree–Fock": 1.3, "MP2": 1.29, "CCSD(T)": 1.3, "ZBL": 1.43, "Kr–C": 1.36, "Molière": 1.61}, "formulas'_errors_in_%_of_r²SCAN's_area": {"ZBL": 10.8, "Kr–C": 4.7, "Molière": 24.3}, "nuclear_stopping": {"S on Lu": {"energy_in_the_laboratory_eV": 1183, "eV_Å²": {"r²SCAN": 401.0, "ZBL": 444.0}}, "Lu on S": {"energy_in_the_laboratory_eV": 6457, "eV_Å²": {"r²SCAN": 2190.0, "ZBL": 2420.0}}}}, {"energy_eV": 3000, "area_Å²": {"r²SCAN": 0.668, "LDA": 0.666, "PBE0": 0.667, "ωB97M-V": 0.668, "Hartree–Fock": 0.668, "ZBL": 0.727, "Kr–C": 0.692, "Molière": 0.802}, "formulas'_errors_in_%_of_r²SCAN's_area": {"ZBL": 8.8, "Kr–C": 3.7, "Molière": 20.1}, "nuclear_stopping": {"S on Lu": {"energy_in_the_laboratory_eV": 3550, "eV_Å²": {"r²SCAN": 620.0, "ZBL": 675.0}}, "Lu on S": {"energy_in_the_laboratory_eV": 19372, "eV_Å²": {"r²SCAN": 3390.0, "ZBL": 3690.0}}}}]}, "electronic_states": {"about": "In r²SCAN. The screening is the energy as a share of the bare nuclei's repulsion. The spin is the excess of electrons with one spin over those with the other, or 2S. Where S² is well over S(S + 1), the determinant mixes several spin states, and its spin needn't be the true ground state's. Other methods' spins are given where their lowest configuration's differs. A dipole is positive if the second atom's end is. The next configuration's energy is over the lowest's, and is given only where one that was run lies within 1 eV. It has to differ in its numbers of σ, π, δ or φ electrons, or of doubly filled orbitals.", "values": [{"distance_Å": 0.25, "screening": 0.161, "electrons": "33 σ, 34 π, 16 δ, 4 φ", "spin": 3, "S²": 3.76, "highest_filled_level_eV": -4.18, "dipole_D": 0.19, "spin_in_other_methods": {"LDA": 1}, "next_configuration_eV": 0.33, "starts_tried": 12}, {"distance_Å": 0.3, "screening": 0.123, "electrons": "32 σ, 35 π, 16 δ, 4 φ", "spin": 1, "S²": 0.77, "highest_filled_level_eV": -4.25, "dipole_D": 2.77, "starts_tried": 11}, {"distance_Å": 0.35, "screening": 0.0957, "electrons": "32 σ, 35 π, 16 δ, 4 φ", "spin": 1, "S²": 0.76, "highest_filled_level_eV": -5.12, "dipole_D": 0.71, "next_configuration_eV": 0.33, "starts_tried": 15}, {"distance_Å": 0.4, "screening": 0.0758, "electrons": "31 σ, 36 π, 16 δ, 4 φ", "spin": 1, "S²": 0.75, "highest_filled_level_eV": -4.31, "dipole_D": 1.15, "starts_tried": 11}, {"distance_Å": 0.45, "screening": 0.0605, "electrons": "31 σ, 36 π, 16 δ, 4 φ", "spin": 1, "S²": 0.75, "highest_filled_level_eV": -3.78, "dipole_D": -1.12, "starts_tried": 10}, {"distance_Å": 0.5, "screening": 0.0483, "electrons": "31 σ, 36 π, 16 δ, 4 φ", "spin": 1, "S²": 0.75, "highest_filled_level_eV": -4.3, "dipole_D": 2.04, "starts_tried": 9}, {"distance_Å": 0.6, "screening": 0.0314, "electrons": "32 σ, 36 π, 15 δ, 4 φ", "spin": 1, "S²": 0.75, "highest_filled_level_eV": -5.46, "dipole_D": 2.69, "next_configuration_eV": 0.44, "starts_tried": 9}, {"distance_Å": 0.7, "screening": 0.0214, "electrons": "32 σ, 36 π, 15 δ, 4 φ", "spin": 1, "S²": 0.75, "highest_filled_level_eV": -4.22, "dipole_D": 2.74, "starts_tried": 17}, {"distance_Å": 0.8, "screening": 0.0151, "electrons": "32 σ, 36 π, 15 δ, 4 φ", "spin": 1, "S²": 0.75, "highest_filled_level_eV": -3.13, "dipole_D": 2.67, "next_configuration_eV": 0.57, "starts_tried": 16}, {"distance_Å": 0.9, "screening": 0.0106, "electrons": "33 σ, 36 π, 14 δ, 4 φ", "spin": 3, "S²": 3.76, "highest_filled_level_eV": -4.01, "dipole_D": 1.01, "next_configuration_eV": 0.77, "starts_tried": 17}, {"distance_Å": 1.0, "screening": 0.00737, "electrons": "33 σ, 36 π, 14 δ, 4 φ", "spin": 3, "S²": 3.76, "highest_filled_level_eV": -3.69, "dipole_D": 1.44, "next_configuration_eV": 0.96, "starts_tried": 19}, {"distance_Å": 1.1, "screening": 0.00512, "electrons": "33 σ, 36 π, 14 δ, 4 φ", "spin": 3, "S²": 3.76, "highest_filled_level_eV": -3.05, "dipole_D": 1.52, "spin_in_other_methods": {"LDA": 1, "ωB97M-V": 1, "CCSD(T)": 1}, "next_configuration_eV": 0.16, "starts_tried": 20}, {"distance_Å": 1.2, "screening": 0.00359, "electrons": "34 σ, 36 π, 13 δ, 4 φ", "spin": 1, "S²": 1.05, "highest_filled_level_eV": -3.81, "dipole_D": -0.7, "next_configuration_eV": 0.34, "starts_tried": 18}, {"distance_Å": 1.3, "screening": 0.00249, "electrons": "35 σ, 36 π, 12 δ, 4 φ", "spin": 1, "S²": 0.75, "highest_filled_level_eV": -4.1, "dipole_D": -0.77, "next_configuration_eV": 0.28, "starts_tried": 17}, {"distance_Å": 1.4, "screening": 0.00166, "electrons": "35 σ, 36 π, 12 δ, 4 φ", "spin": 1, "S²": 0.76, "highest_filled_level_eV": -4.03, "dipole_D": -0.13, "next_configuration_eV": 0.76, "starts_tried": 14}, {"distance_Å": 1.5, "screening": 0.00102, "electrons": "35 σ, 36 π, 12 δ, 4 φ", "spin": 1, "S²": 0.76, "highest_filled_level_eV": -4.17, "dipole_D": 1.26, "starts_tried": 14}, {"distance_Å": 1.6, "screening": 0.000505, "electrons": "35 σ, 36 π, 12 δ, 4 φ", "spin": 1, "S²": 0.75, "highest_filled_level_eV": -4.05, "dipole_D": 2.4, "starts_tried": 13}, {"distance_Å": 1.8, "screening": -0.00019, "electrons": "35 σ, 36 π, 12 δ, 4 φ", "spin": 1, "S²": 0.75, "highest_filled_level_eV": -4.15, "dipole_D": 3.91, "starts_tried": 10}, {"distance_Å": 2.0, "screening": -0.000572, "electrons": "35 σ, 36 π, 12 δ, 4 φ", "spin": 1, "S²": 0.75, "highest_filled_level_eV": -4.39, "dipole_D": 5.11, "starts_tried": 9}]}, "convergence_with_the_basis": [{"distance_Å": 0.4, "r²SCAN_eV": {"double_zeta": 3135.0, "triple_zeta": 3100.7, "quadruple_zeta": 3096.2}, "triple_over_quadruple_in_%": 0.1}, {"distance_Å": 0.8, "r²SCAN_eV": {"double_zeta": 313.9, "triple_zeta": 308.9, "quadruple_zeta": 308.1}, "triple_over_quadruple_in_%": 0.3}, {"distance_Å": 1.3, "r²SCAN_eV": {"double_zeta": 31.52, "triple_zeta": 31.28, "quadruple_zeta": 31.12}, "triple_over_quadruple_in_%": 0.5}, {"distance_Å": 1.6, "r²SCAN_eV": {"double_zeta": 5.206, "triple_zeta": 5.161, "quadruple_zeta": 5.136}, "triple_over_quadruple_in_%": 0.5}], "against_VASP": {"about": "How close VASP's PAW files can come. These are other runs than those above: r²SCAN without spin and with Fermi smearing of 0.3 eV, for the pair and its atoms, so that both codes treat spin and occupations alike. The values are free energies. VASP had its PBE-made files, a cubic box of 11 Å and the stated cutoff. Its error is against PySCF with all electrons, and includes those of its frozen cores, its overlapping spheres, its cutoff and its box, and that of PySCF's basis. The box's reached 3.5% in tests with Cs, at 3 eV. VASP's error is given as a percentage only where the all-electron repulsion is over 3 eV. A null is a run that didn't converge or finish, as VASP's may not where its spheres overlap far.", "values": [{"distance_Å": 0.9, "all_electrons_eV": 193.0, "VASP_eV": {"S and Lu_3 at 400 eV": 97.23, "S and Lu at 400 eV": 135.5, "S_h and Lu at 900 eV": 131.4}, "error_in_%": {"S and Lu_3 at 400 eV": -49.6, "S and Lu at 400 eV": -29.8, "S_h and Lu at 900 eV": -31.9}}, {"distance_Å": 1.0, "all_electrons_eV": 120.8, "VASP_eV": {"S and Lu_3 at 400 eV": 67.48, "S and Lu at 400 eV": 82.4, "S_h and Lu at 900 eV": 87.79}, "error_in_%": {"S and Lu_3 at 400 eV": -44.1, "S and Lu at 400 eV": -31.8, "S_h and Lu at 900 eV": -27.3}}, {"distance_Å": 1.1, "all_electrons_eV": 76.08, "VASP_eV": {"S and Lu_3 at 400 eV": 48.28, "S and Lu at 400 eV": 53.33, "S_h and Lu at 900 eV": 61.37}, "error_in_%": {"S and Lu_3 at 400 eV": -36.5, "S and Lu at 400 eV": -29.9, "S_h and Lu at 900 eV": -19.3}}, {"distance_Å": 1.2, "all_electrons_eV": 48.65, "VASP_eV": {"S and Lu_3 at 400 eV": 35.25, "S and Lu at 400 eV": 36.26, "S_h and Lu at 900 eV": 43.27}, "error_in_%": {"S and Lu_3 at 400 eV": -27.5, "S and Lu at 400 eV": -25.5, "S_h and Lu at 900 eV": -11.1}}, {"distance_Å": 1.3, "all_electrons_eV": 31.19, "VASP_eV": {"S and Lu_3 at 400 eV": 25.46, "S and Lu at 400 eV": 25.07, "S_h and Lu at 900 eV": 29.84}, "error_in_%": {"S and Lu_3 at 400 eV": -18.4, "S and Lu at 400 eV": -19.6, "S_h and Lu at 900 eV": -4.3}}, {"distance_Å": 1.4, "all_electrons_eV": 19.27, "VASP_eV": {"S and Lu_3 at 400 eV": 17.49, "S and Lu at 400 eV": 16.81, "S_h and Lu at 900 eV": 19.45}, "error_in_%": {"S and Lu_3 at 400 eV": -9.2, "S and Lu at 400 eV": -12.8, "S_h and Lu at 900 eV": 0.9}}, {"distance_Å": 1.5, "all_electrons_eV": 10.9, "VASP_eV": {"S and Lu_3 at 400 eV": 10.75, "S and Lu at 400 eV": 10.24, "S_h and Lu at 900 eV": 11.41}, "error_in_%": {"S and Lu_3 at 400 eV": -1.4, "S and Lu at 400 eV": -6.0, "S_h and Lu at 900 eV": 4.7}}, {"distance_Å": 1.6, "all_electrons_eV": 5.0, "VASP_eV": {"S and Lu_3 at 400 eV": 5.285, "S and Lu at 400 eV": 5.026, "S_h and Lu at 900 eV": 5.413}, "error_in_%": {"S and Lu_3 at 400 eV": 5.7, "S and Lu at 400 eV": 0.5, "S_h and Lu at 900 eV": 8.3}}, {"distance_Å": 1.8, "all_electrons_eV": -1.887, "VASP_eV": {"S and Lu_3 at 400 eV": -1.778, "S and Lu at 400 eV": -1.741, "S_h and Lu at 900 eV": -1.722}}, {"distance_Å": 2.0, "all_electrons_eV": -4.841, "VASP_eV": {"S and Lu_3 at 400 eV": -4.899, "S and Lu at 400 eV": -4.76, "S_h and Lu at 900 eV": -4.757}}, {"distance_Å": 2.2, "all_electrons_eV": -5.713, "VASP_eV": {"S and Lu_3 at 400 eV": -5.767, "S and Lu at 400 eV": -5.662, "S_h and Lu at 900 eV": -5.66}}]}, "notes_on_the_results": {"doubts": ["At 1.1, 1.2 Å a coupled-cluster amplitude is over 0.25, so one determinant describes the pair poorly, and MP2 and CCSD(T) are less sure there."]}, "run_times": ["a free atom's levels in PySCF, in r²SCAN and then Hartree–Fock, to choose its frozen core, 2 runs (1 atoms): 3 to 18 s each on 16 vCPUs (AMD EPYC).", "all-electron runs of a free atom in PySCF: a search of its configurations in r²SCAN, and then LDA, PBE0, ωB97M-V, Hartree–Fock, MP2 and CCSD(T), 2 runs (1 atoms): 8 to 193 s each on 16 vCPUs (AMD EPYC, Intel Xeon).", "all-electron runs of the pair at each distance in PySCF: a search of its configurations in r²SCAN, and then LDA, PBE0, ωB97M-V, Hartree–Fock, MP2 and CCSD(T) (2 atoms): 4,598 s on 32 vCPUs (Intel Xeon).", "a search of the pair's configurations, in all-electron Hartree–Fock in PySCF (2 atoms): 2,572 s on 16 vCPUs (Intel Xeon).", "all-electron runs of a free atom in PySCF, from each high-spin filling of its s and d orbitals: r²SCAN, LDA, PBE0, ωB97M-V, Hartree–Fock, MP2 and CCSD(T) (1 atoms): 280 s on 16 vCPUs (AMD EPYC).", "all-electron r²SCAN single points without spin in PySCF, of the pair and its atoms (2 atoms): 185 s on 16 vCPUs (AMD EPYC)."]}